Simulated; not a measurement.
{"material": "amorphous Zr₁O₁.₇₁N₀.₁₉ on Si", "family": "amorphous insulators on silicon, germanium and other cubic channels", "design": {"channel": "Si", "host": "Zr", "guest": null, "share": 0.5, "nitrogen": 0.1}, "what": "band alignment of amorphous Zr₁O₁.₇₁N₀.₁₉ and Si(001), as the mean of 10 stacks", "method": "A stack is periodic, with two abrupt interfaces on Si(001), and has no native oxide, interlayer, hydrogen or fixed charge. The insulator has just enough extra anions to take the electrons of the faces' cut bonds. The insulator was melted and quenched between the faces by the learned potential PET-MAD, with every mass set to 25 u, under restraints that keep the channel whole, its back bonds free of anions, the anions apart and the film unpolarised. Then r²SCAN relaxed it for up to about eight steps at one k-point, with the channel's inner planes held, and lined up the two sides by the potentials at their atoms. The insulator's edges are medians over 6 cells of the glass alone, which PET-MAD quenched and r²SCAN relaxed. They are from PBE0 with 1/ε∞ of exact exchange, in one snapshot of PET-MAD's zero-point and 300 K vibrations. The channel's edges are HSE06's at r²SCAN's lattice, with the valence edge raised as spin–orbit coupling raises r²SCAN's. The code is our DFT code, but for the channel's lattice and spin–orbit shift and the glass's ε∞, which are VASP's. The optical permittivity is from r²SCAN in VASP.", "check_against_measurements": {"summary": "This method failed its check, against internal photoemission from one group on 12 channels and photoemission from seven groups on silicon. Between channels, a change in the insulator's conduction edge over the channel's valence edge was 0.68 eV off (root mean square), where 0.5 was allowed and predicting no change gives 0.70. A change of insulator was 0.69 eV off for electrons, against 0.64, and 0.87 for holes, against 0.92. Without silica, both were about twice as far off as predicting no change. Against internal photoemission, the conduction edges of insulators other than silica lay 0.5 eV too low on silicon, on average, and 0.5 eV too high on germanium. Barriers for holes were 0.7 eV too high on average, and Al₂O₃'s and HfO₂'s on silicon 0.9 to 2.3 eV too high. Nine of the alloy channels weren't compared, SiGe among them. The channel's gap, which the barrier for electrons subtracts, is unchecked, as are the density, the permittivity and the bonds.", "properties": {}}, "caveats": ["The potential feels no long-range field, and it sets where the ions near the interface end up, and so the interface's dipole. Melting eight pairs again in r²SCAN moved their mean barriers by up to 0.7 eV, and the standard errors leave that out.", "A stack has a gap if r²SCAN gives it over 0.3 eV at its one k-point. The others are averaged in, and the mean is unsound if they are the majority.", "By our own rule, a cell is partly crystallised if its cations' strongest Bragg peak is over half a perfect crystal's. Glassy ones have 0.15 to 0.4 of it, and some lie between.", "The hybrid's gaps of these glasses can miss those of real films by about 2 eV either way. Silica's is 9.9 eV against a measured 8.9 (Afanas'ev and Stesmans, 2000)."], "why_null": "On silicon, melts by this potential put the conduction edges of Al₂O₃, AlN and ZrO₂ 0.9 to 1.7 eV below those from internal photoemission, so such melts' barriers are left null where the cations are mostly Al or mostly Zr.", "against_photoemission": "This very pair wasn't compared. In the check's ZrO₂ on Si, the insulator's conduction edge over the channel's valence edge is 0.57 eV below the median of 3 series of measurements (whose values span 1.0 eV), and the barrier for holes is 0.30 eV above the median of 3 series of measurements (whose values span 0.6 eV). Nitrogen moves the valence edge, and this design may miss by another amount.", "percent_of_stacks_with_a_gap": 90.0, "channel_gap_ev": 1.117, "values": {"electron_barrier_ev": null, "hole_barrier_ev": null, "insulator_gap_ev": 4.737, "density_g_cm3": 5.186, "optical_permittivity": 4.748}, "standard_errors_of_sampling": {"electron_barrier_ev": null, "hole_barrier_ev": null, "insulator_gap_ev": 0.108, "density_g_cm3": 0.04, "optical_permittivity": 0.043}, "standard_deviation_between_stacks_ev": 0.273, "with_the_glass_edges_from": {"r2scan": {"electron_barrier_ev": null, "hole_barrier_ev": null}, "hse06": {"electron_barrier_ev": null, "hole_barrier_ev": null}, "dielectric_dependent_pbe0_at_rest": {"electron_barrier_ev": null, "hole_barrier_ev": null}}, "partly_crystallised_but_counted_with_the_rest": {"stacks": "0 of 10", "cells_of_the_glass": "0 of 6"}, "definitions": "The barrier for holes is the channel's valence edge less the insulator's, and that for electrons is the insulator's conduction edge less the channel's. By our own rule, the glass's valence edge passes over one filled level for every 20 anions, which in oxides usually puts it 0.2 to 0.7 eV under the highest, and with nitrogen can put it further. Its conduction edge passes over up to as many empty levels that are spread over fewer than ten atoms.", "run_times": ["r²SCAN and HSE06 on the channel's crystal in our DFT code (8 atoms): 26 s on 16 vCPUs (Intel Xeon).", "melt, quench and vibrations of the glass with PET-MAD, 6 runs (99 atoms): 1,173 to 2,043 s each on 4 vCPUs (AMD EPYC, Intel Xeon).", "r²SCAN relaxation of the glass in our DFT code, 6 runs (99 atoms): 108 to 392 s each on 16 vCPUs (AMD EPYC).", "levels of the glass in our DFT code, once with HSE06 and twice with dielectric-dependent PBE0, 6 runs (99 atoms): 217 to 528 s each on 16 vCPUs (AMD EPYC, Intel Xeon).", "melt and quench of the insulator on the channel with PET-MAD, 10 runs (214 atoms): 862 to 1,355 s each on 16 vCPUs (AMD EPYC, Intel Xeon).", "r²SCAN relaxation of the stack in our DFT code, 10 runs (214 atoms): 119 to 352 s each on 16 vCPUs (AMD EPYC, Intel Xeon)."]}